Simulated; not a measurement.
{"formula": "Al2Te5", "space_group": "C2/m", "property": "point defect", "of": {"defect": "I on Te's site", "site": ["Te", "4i", 0.4116, 0, 0.1242]}, "method": {"name": "r²SCAN+rVV10 supercell at one k-point, searched from several starting structures in PBEsol, corrected for its size, and set against HSE06's band edges", "program": "VASP 6.6.1, with our DFT code for the band edges and the permittivity, and pydefect 0.10.1 for the correction", "known_error": "Twenty donors' levels were 0.15 eV from measured ones on average, but the seven deeper than 0.1 eV were 0.4 off and the worst 1.4; formation energies were 0.5 eV off for Schottky and Frenkel pairs, nearly all in halides, and a like calculation of neutral oxygen vacancies was 0.8 eV off."}, "notes": ["I₂ is taken as no richer than at 1000 K and 1 bar, and all else is at 0 K.", "Only the nearest neighbours are listed, so longer bonds may be left out.", "The remaining notes are on the crystal's structure and ground state.", "Without spin–orbit coupling, a narrow gap in r²SCAN+rVV10 of a compound of Sb, Te, Hg or Tl can be too wide as well as too narrow."], "caution": "Some of these results are doubtful; see the notes after them.", "structure": {"cell": {"a": 13.705, "b": 4.168, "c": 9.945, "beta": 126.79}, "sites": [["Al", "4i", 0.3726, 0, 0.5972], ["Te", "2a", 0, 0, 0], ["Te", "4i", 0.182, 0, 0.607], ["Te", "4i", 0.4116, 0, 0.1242]], "relaxed_in": "r²SCAN+rVV10", "starting_structure": "a calculated one from the Materials Project"}, "values": {"host_band_gap_eV": 1.43, "stable_charges": [1, -1], "further_charges_may_be_stable": true, "transition_levels": [{"charges": "+1/-1", "above_valence_band_eV": 1.11, "below_conduction_band_eV": 0.31}], "formation_energy_with_fermi_level_at_valence_band_top_eV": {"+1": 0.27, "-1": 2.5}, "formation_energy_with_fermi_level_in_mid_gap_eV": 0.98, "growth_for_these_energies": {"favours_the_defect": "most", "chemical_potentials_from_elements_at_0_K_eV": {"I": -1.06, "Te": -0.03}, "in_equilibrium_with": ["I₂ gas at 1000 K and 1 bar", "solid Al₂Te₃ from the Materials Project"]}}, "ground_state": {"method": "r²SCAN+rVV10", "program": "our DFT code", "energy_above_hull_meV_per_atom": 0, "magnetic_order": "none"}, "notes_on_the_results": {"notes": ["Charges from +1 to −1 were calculated, in a supercell of 49 atoms whose images lie 9.9 Å apart. There, at one mean-value k-point, away from Γ, VASP relaxed eleven defect structures with PBEsol, and then, with r²SCAN+rVV10, the best at each charge that the defect held. A relaxation stops, often at its first step in the second functional, once it is predicted to gain under 4 meV more in the first or 8 meV in the second, and that gain is counted. One that runs out of steps may have up to 50 meV left. The size correction (after Kumagai and Oba) uses a static permittivity of 8 to 55 by axis. Of three sites it is on the one that is lowest at a charge of +1, by 0.58 and 0.99 eV in PBEsol. Its other charges were started only there, and on another site its levels may differ.", "Aligned by the mean electrostatic potential, HSE06's valence-band top lies 0.19 eV below r²SCAN+rVV10's, and its conduction-band bottom 0.07 eV above r²SCAN+rVV10's, whose gap is 1.16 eV with the supercell's settings. These values leave out spin–orbit coupling, which narrows the ground state's gap by 0.03 eV. Unless it is said below, a deep level stays put while those edges move, so its depth changes by that edge's shift.", "The level (+1/−1) takes more than one electron at once, but there the charge 0 lies 0.04 eV higher with its electron self-trapped (and its self-interaction taken out), so near that a negative U isn't shown.", "At a charge of +1, it has 1 Al at 2.57 Å, where Te had 1 Al at 2.57 Å and 2 Te at 3.02 Å (of which 2 Te are now 3.39 Å away). At a charge of −1, it has 1 Al at 2.64 Å, where Te had 1 Al at 2.57 Å and 2 Te at 3.02 Å (of which 2 Te are now 3.52 to 3.76 Å away), and lies 0.9 Å off the site, and one Al atom has moved 0.8 Å off its site.", "The following capture's numbers are only for information, and aren't settled, since one of its two states is never stable. At a charge of 0 the defect can capture a hole from the valence-band top, which frees 1.15 eV. The atoms then move, by 6.3 amu^½ Å in mass-weighted distance, and give 0.59 eV to phonons, so the emission peaks at 0.56 eV. Of that relaxation, 0.08 eV is the correction for the cell's size, mostly for the ions' polarisation beyond it. The motion and its forces are only those within the cell. By the forces that set off that motion, the phonons' mean energy is 14 meV, and so the Huang–Rhys factor is 43. That makes the band 0.21 eV wide at half its height in the cold, and 0.42 eV at 300 K. The two states' parabolas cross 0.13 eV up, which is the classical barrier to capture without light. Any error in HSE06's gap passes into these energies. This capture is at the level (+1/0), 1.15 eV above the valence-band top and 0.28 eV below the conduction-band bottom. That isn't among the levels above, since the state at a charge of 0 misses being stable by 0.04 eV where it comes nearest. In that state the electron traps itself. It is shared by two Te that were already bonded, and hold 42% and 31% of its orbital. Their bond lengthens from 2.80 to 3.20 Å. The first Te's bond to I, of 3.39 Å, lengthens by 0.16 Å. Another bond of 3.13 Å, between two Te, shortens by 0.16 Å.", "At a charge of −1 the extra electrons spread widely from each of the search's usual starting structures that settled in PBEsol, whose conduction band lies too low. So four distorted starting structures were relaxed again at a k-point where that band lies 0.45 eV higher. The lowest structure that kept those electrons localised was relaxed in r²SCAN+rVV10 at the usual k-point, and kept them there too.", "With the Fermi level at the valence-band top, the formation energy is 1.42 eV at a charge of 0. By these runs that charge is never stable."]}, "run_times": {"this_property": ["Our DFT code, r²SCAN single point, 2 runs (7 atoms): 9 s (48 k-points) and 14 s (180 k-points) on 4 vCPUs (AMD EPYC).", "Our DFT code, r²SCAN single point with band energies, 4 runs (7 atoms): from 9 s (48 k-points, bands at 10 k-points) to 16 s (48 k-points, bands at 61 k-points) on 4 vCPUs (AMD EPYC), summing to 54 s.", "Our DFT code, HSE06 single point with band energies (7 atoms, 81 k-points, bands at 8 k-points): 2.5 min on 16 vCPUs (AMD EPYC).", "Our DFT code, r²SCAN DFPT Γ-point phonons, permittivity and Born charges with their ground state (7 atoms, 81 k-points, 192-point k-mesh for the density and further k-points of its own for the field's response): 77 s on 16 vCPUs (AMD EPYC).", "pydefect, finite-size charge corrections, 18 runs: 2 to 4 s each on 4 vCPUs, summing to 47 s.", "Its runs, timed or not, include those on the perfect crystal, and any on an element, but not those behind its hull of competing phases."]}}